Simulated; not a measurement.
{"formula": "Ca3In2As4", "space_group": "Pnnm", "property": "point defect", "of": {"defect": "Gd on Ca's site", "site": ["Ca", "2a", 0, 0, 0]}, "method": {"name": "HSE06 supercell at one k-point, with the atoms held where r²SCAN+rVV10 left them after a search in PBEsol, and corrected for its size, with the 4f electrons of Gd held in the core, as many as Gd³⁺ has", "program": "VASP 6.6.1, with our DFT code for the band gap and the permittivities, and pydefect 0.10.1 for the correction", "known_error": "This sort of defect wasn't checked systematically, but donors' levels deeper than 0.1 eV were 0.3 eV from measured ones on average, and anion vacancies' 0.5 eV; any level at which the 4f shell of Gd gains or loses an electron is missing, and so is any charge that needs one."}, "notes": ["Charges from +1 to −3 were calculated, in a supercell of 72 atoms whose images lie 10.9 Å apart. There, at one mean-value k-point, away from Γ, VASP relaxed 21 defect structures with PBEsol, and then, with r²SCAN+rVV10, the best at each charge that the defect held. A relaxation stops, often at its first step in the second functional, once it is predicted to gain under 4 meV more in the first or 8 meV in the second, and that gain is counted. One that runs out of steps may have up to 50 meV left. The size correction (after Kumagai and Oba) uses a static permittivity of 16 to 24 by axis. Of two sites it is on the one that is lowest at a charge of +1, by 0.20 eV in PBEsol. Its other charges were started only there, and on another site its levels may differ.", "The 4f electrons of Gd are held in the core, so any band edge, level or trapping that they would bring is left out.", "Only the nearest neighbours are listed, so longer bonds may be left out.", "A shallow level's depth isn't the hybrid's own, since the model takes its mass and permittivity from the study in r²SCAN."], "caution": "The crystal's structure or ground state is in some doubt; see the notes after the results.", "structure": {"cell": {"a": 6.606, "b": 16.095, "c": 4.314}, "sites": [["Ca", "2a", 0, 0, 0], ["Ca", "4g", 0.2779, 0.1954, 0], ["In", "4g", 0.14, 0.4117, 0], ["As", "4g", 0.2289, 0.827, 0], ["As", "4g", 0.2576, 0.5708, 0]], "relaxed_in": "r²SCAN+rVV10", "starting_structure": "a calculated one from the Materials Project"}, "values": {"host_band_gap_eV": 0.88, "stable_charges": [1, 0], "transition_levels": [{"charges": "+1/0", "above_valence_band_eV": 0.88, "below_conduction_band_eV": 0.0, "kind": "shallow donor"}]}, "ground_state": {"method": "r²SCAN+rVV10", "program": "our DFT code", "energy_above_hull_meV_per_atom": 0, "magnetic_order": "none"}, "notes_on_the_results": {"notes": ["VASP then ran HSE06 on two of the defect's structures and on the perfect cell, with the atoms held. Those are the states that were stable in r²SCAN or might become so, and the hybrid hasn't tested any other charge. The valence-band top is the perfect cell's highest level, moved by r²SCAN's step from its k-point to the true top, and the gap of 0.9 eV is HSE06's by our DFT code.", "As the Fermi level rises through the gap, the defect's charge goes from +1 to 0. (+1/0) is shallow: no deeper state of its electron was found, and a hydrogen-like model with a calculated band mass of 0.14 free-electron masses binds it by under 0.01 eV. No negative state was found to be stable in the gap.", "Counting from the valence-band top, the study from r²SCAN+rVV10's energies, in the same gap, has (+1/0) shallow, under 0.01 eV from the conduction-band bottom by a hydrogen-like model.", "At a charge of +1, it has 6 As at 2.90 to 3.09 Å and 4 In at 3.54 Å, where Ca had 6 As at 2.92 to 3.17 Å and 4 In at 3.51 Å.", "The remaining notes are on the crystal's structure and ground state.", "Learned potentials relaxed some other structures of this formula and put them higher, and DFT didn't calculate them, so one may still be lower.", "At its size, the gap in r²SCAN+rVV10 is typically 20 to 40% too narrow, by our tests, and can be under half the real one."]}, "run_times": {"this_property": ["Our DFT code, r²SCAN single point, 2 runs (18 atoms): 15 s (24 k-points) and 22 s (84 k-points) on 4 vCPUs (AMD EPYC).", "Our DFT code, r²SCAN single point with band energies (18 atoms, 48 k-points, bands at 90 k-points): 24 s on 16 vCPUs (AMD EPYC).", "Our DFT code, r²SCAN single point with band energies (18 atoms, 48 k-points, bands at 4 k-points): 20 s on 4 vCPUs (AMD EPYC).", "Our DFT code, HSE06 single point with band energies (18 atoms, 32 k-points, bands at 1 k-point): 1.9 min on 32 vCPUs (Intel Xeon).", "Our DFT code, r²SCAN single point with band energies (18 atoms, 64 k-points, bands at 4 k-points): 21 s on 4 vCPUs (AMD EPYC).", "Our DFT code, r²SCAN DFPT Γ-point phonons, permittivity and Born charges with their ground state (18 atoms, 84 k-points, further k-points of its own for the field's response): 8.8 min on 16 vCPUs (Intel Xeon).", "pydefect, finite-size charge corrections, 32 runs: 2 to 3 s each on 4 vCPUs, summing to 76 s.", "Its runs, timed or not, include those on the perfect crystal, and the semilocal search for the defect's structures."]}}